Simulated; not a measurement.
{"formula": "BaS", "space_group": "Fm-3m", "property": "an insulator's quasiparticle gap, as photoemission measures it", "method": {"name": "G₀W₀, starting from the crystal as relaxed in r²SCAN+rVV10", "program": "dft", "settings": {"start": "PBE"}, "as_run": ["G₀W₀ from PBE, by the DFT code, on the structure that r²SCAN+rVV10 relaxed in the DFT code, with the screening's full dependence on frequency and without spin–orbit coupling or phonons."], "by_quantity": ["band gap, least direct gap: G₀W₀ from PBE"], "in_general": "One step of many-body perturbation theory corrects a starting functional's band edges for screened exchange and correlation. Excitons, phonons and spin–orbit coupling, which usually lower absorption edges, are left out. Started from r²SCAN it averaged 0.1 eV above 24 simple solids' measured gaps, and started from HSE06 0.3, scattering by 0.2. From r²SCAN, shallow filled d levels left gaps too narrow, by 1.4 eV in CuCl and 0.5 in ZnO, probably partly because our basis is incomplete. The DFT code calculates the quasiparticle levels. Our own scripts extrapolate them in plane waves and k-points, interpolate the corrections onto the crystal's denser bands, and for heavy atoms may estimate spin–orbit coupling from its effect in r²SCAN.", "caveats": ["One step of GW depends on its start. From PBE it usually leaves gaps too narrow, most with shallow filled d levels, or where it more than doubles PBE's gap."]}, "notes": ["G₀W₀ from PBE, by the DFT code, on the structure that r²SCAN+rVV10 relaxed in the DFT code, with the screening's full dependence on frequency and without spin–orbit coupling or phonons."], "structure": {"cell": {"a": 6.392}, "sites": [["Ba", "4a", 0, 0, 0], ["S", "4b", 0.5, 0.5, 0.5]], "relaxed_in": "r²SCAN+rVV10", "starting_structure": "a measured one from the Crystallography Open Database"}, "values": {"band_gap_by_G₀W₀_from_PBE_in_eV": 3.66, "least_direct_gap_by_G₀W₀_from_PBE_in_eV": 3.8, "excess_of_the_least_direct_gap_over_the_band_gap_by_G₀W₀_from_PBE_in_eV": 0.14}, "notes_on_the_results": {"notes": ["Band gap by G₀W₀: 3.66 eV, indirect, from Γ to X. The least direct gap is 3.80 eV, at X.", "In PBE, G₀W₀'s two edge states lie 2.21 eV apart. With bare exact exchange in place of PBE's exchange and correlation they would lie 9.1 eV apart, so screening takes back 5.4 eV. The quasiparticles' weights Z are 0.75 at the top and 0.81 at the bottom.", "Convergence: 64 k-points, with the screening and the empty bands cut off at 100 eV, give an unconverged 3.36 eV. Extrapolating the mesh, from 27 and 64 points, changes that by +0.06 eV. Extrapolating the basis, by runs with harder PAW files and cutoffs of up to 600 eV on a coarser mesh, changes it by +0.25 eV. The numerical error is about ±0.07 eV, mostly from the basis.", "Spin–orbit coupling narrows r²SCAN's gap by 0.04 eV."], "on_the_method": {"caveats": ["The numerical error is about ±0.07 eV, mostly from the basis."], "uncertainty_of_the_calculation": {"band gap": "0.07 eV"}}}, "run_times": {"this_calculation": ["G₀W₀@PBE quasiparticle energies with their ground state, 5 runs (2 atoms): from 2 s (2×2×2 k-mesh, 156 bands, 100 eV screening cutoff) to 74 s (2×2×2 k-mesh, 1,194 bands, 400 eV screening cutoff) on 4 vCPUs (AMD EPYC), summing to 1.7 min.", "G₀W₀@PBE quasiparticle energies with their ground state (2 atoms, 2×2×2 k-mesh, 2,187 bands, 600 eV screening cutoff): 1.9 min on 16 vCPUs (AMD EPYC).", "r²SCAN+rVV10 single point with band energies (2 atoms, 5×5×5 k-mesh, bands at 7 k-points): 2 s on 4 vCPUs (AMD EPYC).", "r²SCAN single point, 2 runs (2 atoms): 1 s (5×5×5 k-mesh) and 1 s (8×8×8 k-mesh) on 4 vCPUs (Intel Xeon).", "r²SCAN single point with band energies, 3 runs (2 atoms, 5×5×5 k-mesh): from 1 s (bands at 6 k-points) to 3 s (bands at 47 k-points) on 4 vCPUs (Intel Xeon), summing to 6 s.", "r²SCAN+SOC single point with band energies (2 atoms, 5×5×5 k-mesh, with a search for the band edges over many further k-points): 8 s on 4 vCPUs (Intel Xeon).", "Together these used 38 vCPU-minutes."]}}